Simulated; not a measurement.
{"formula": "La2YAg5", "space_group": "I4/mmm", "property": "optical response and colour of a metal", "method": {"name": "r²SCAN", "program": "dft", "known_error": "In our tests on 21 metals, its reflectance near 633 nm missed the measured one by 4 percentage points in the median, but by 19 to 28 in copper, TiN and AuAl₂, and in an earlier test by 38 in VN."}, "notes": ["The spectrum is that of independent particles, without local fields or spin–orbit coupling. The free electrons' damping isn't calculated, but taken as 0.1 eV. The transitions between bands are smeared by 0.1 eV, and their lifetimes, which would smooth peaks and dips, are left out.", "A reflectance is a flat surface's at normal incidence, and the colour is that of its mirror reflection in daylight. They and ε are means over polarisations. The film is free-standing and has that mean ε, and the sunlight is AM1.5G. The sphere is far smaller than the wavelength, and a value for a range is a mean over photon energy.", "r²SCAN puts the filled d bands of Ag too high, so any transitions from them begin too low, in a true metal by some tenths of an eV. r²SCAN misplaces the f levels of La, so the transitions from or to them are unreliable.", "The lowest plasmon is taken as the first energy at which ε₁ rises through zero with an ε₂ under 2, or under 5 if that zero is sharp. The strongest peak of energy loss can lie far higher. Over 8 eV ε₁ often grazes zero, so the plasmon can be many eV wide, and another zero could have counted. Its energy hasn't been tested against measurement."], "structure": {"cell": {"a": 5.157, "c": 14.552}, "sites": [["La", "4e", 0, 0, 0.2743], ["Y", "2a", 0, 0, 0], ["Ag", "2b", 0, 0, 0.5], ["Ag", "8g", 0, 0.5, 0.1062]], "relaxed_in": "r²SCAN", "starting_structure": "a calculated one from the Alexandria database"}, "values": {"unscreened_plasma_energy_of_free_electrons_eV": 3.3, "least_unscreened_plasma_energy_over_polarisations_eV": 2.87, "polarisation_of_plasmon_and_onset": "across c", "lowest_plasmon_eV": 10.46, "interband_onset_eV": null, "reflectance_percent": {"450 nm": 46, "550 nm": 55, "633 nm": 61, "650 nm": 61}, "permittivity_at_633_nm": {"ε1": -8.4, "ε2": 14}, "interband_ε2": {"0.5 eV": 63, "0.75 eV": 55, "1 eV": 32, "1.25 eV": 26, "1.5 eV": 20, "2 eV": 13, "3 eV": 7.5, "5 eV": 5.4}, "plasmonic_quality_−ε1/ε2_at_633_nm": 0.58, "colour_CIELAB": {"L*": 79, "a*": 0, "b*": 10, "C*": 10}, "sunlight_absorbed_by_an_opaque_piece_percent": 40, "daylight_through_a_10_nm_film_percent": 37, "width_of_hyperbolic_range_eV": 0.0, "absorption_of_a_small_sphere_in_water_um2_per_um3": {"400 to 700 nm": 27, "700 to 1350 nm": 6.1}, "mean_interband_ε2_from_800_to_2500_nm": 38}, "ground_state": {"method": "r²SCAN", "program": "dft", "energy_above_hull_meV_per_atom": 100, "magnetic_order": "none"}, "notes_on_the_results": {"notes": ["The free electrons' plasma energy is 3.30 eV (3.5 across c and 2.9 along c). The plasmon is given for light polarised across c, where the crystal conducts best. That polarisation's ε₁ first rises through zero at 3.11 eV, but with an ε₂ of 8.0 that is too damped to count as a plasmon. The lowest zero that is sharp, or has little loss, is the plasmon at 10.46 eV.", "For light polarised across c, the ε₂ of the transitions between bands is already over 1 at 0.3 eV, the lowest energy that is looked at, so no onset is given. A clear window, in which it stays under 1 just above the plasmon, is looked for only where the plasmon lies under 5 eV.", "At 633 nm, by axis, ε is −5.7 + 13i across c and −14 + 18i along c. Depending on the polarisation, it reflects 57% across c and 70% along c, a contrast of 13 points.", "The absorption of a small sphere of it in water has no strong, clear peak between 0.5 and 5 eV, but rises to 75 μm² per μm³ by 5 eV. The sphere's plasmon needs ε₁ near −3.5 and a small ε₂.", "From 5.41 eV to 6.03 eV, ε₁ is negative for one polarisation and positive for another, and that is the widest of several such stretches. But to count as hyperbolic it has to be larger in size than ε₂ in both, and no such range is 0.05 eV wide. Within that stretch it comes nearest at 5.53 eV, where ε is −0.67 + 6.1i across c and 0.60 + 5.8i along c."]}, "run_times": {"this_property": ["r²SCAN single point with independent-particle optics (8 atoms, 288 k-points, 144-point k-mesh for the optics, 149 bands, k·p interpolation between the k-points): 1.7 min on 4 vCPUs (Intel Xeon)."]}}